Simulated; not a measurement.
{"formula": "Np2ClF6", "space_group": "Immm", "property": "Mössbauer parameters", "of": {"nucleus": "237Np"}, "method": {"name": "r²SCAN", "program": "dft", "known_error": "In our tests its isomer shifts missed 6 measured ones by 6 mm/s on average, of a range of 92."}, "notes": ["The parameters are for atoms at rest. They are calculated with harder PAW data than usual. Velocities are for the γ ray of 59.54 keV. They are calculated without the U, on the structure and in the magnetic order that r²SCAN+U gave. The coupling is eQVzz, for the ground level's tabulated quadrupole moment Q of +3886 mb (Stone, IAEA, INDC(NDS)-0833, 2021).", "The isomer shift is against NpAl₂, from the density at the nucleus by a straight line that is fitted to the measured shifts of 6 sites. So few sites, of which only one is in a metal, make the known error itself unsure. The one of Np(VI) was missed by 16 mm/s when it was left out of the fit. We haven't compared this nucleus's calculated couplings with measured ones.", "Spin–orbit coupling is left out, which can move the gradients at and beside Np. In our tests it moved some heavy elements' by next to nothing, and Bi's in Bi₂Se₃ by over half.", "The gradients are those of the magnetic state, whose order, uneven filling of the orbitals or slight distortion can give a site a gradient or an asymmetry that the structure's symmetry forbids.", "The remaining notes are on the crystal's structure and ground state.", "The ground state's moments on neptunium are the spins alone, without the orbital moments that spin–orbit coupling brings. The real moments on neptunium, and their order, may be quite different, or they may vanish.", "r²SCAN+U can choose the wrong magnetic order, or give one to a crystal that really has none."], "caution": "The crystal's structure or ground state is in some doubt; see the notes after the results.", "structure": {"cell": {"a": 4.139, "b": 7.242, "c": 9.356}, "sites": [["Np", "4i", 0, 0, 0.2924], ["Cl", "2a", 0, 0, 0], ["F", "4h", 0, 0.1689, 0.5], ["F", "8l", 0, 0.3323, 0.2144]], "relaxed_in": "r²SCAN+U (U = 1 eV on Np)", "starting_structure": "a calculated one from the Alexandria database"}, "values": {"sites": {"Np": {"isomer_shift_mm_per_s": 16, "quadrupole_coupling_mm_per_s": null}}}, "ground_state": {"method": "r²SCAN+U", "program": "dft", "energy_above_hull_meV_per_atom": 48, "magnetic_order": "ferromagnetic", "kind_of_order_is_decided_in_this_method": false}, "notes_on_the_results": {"notes": ["At Np the calculation gives a quadrupole coupling eQVzz of −13.60 mm/s, from Vzz = −6.95 towards a neighbouring F and η = 0.45, with Vzz in 10²¹ V/m².", "No quadrupole coupling is given as a value, since the f shell may be partly filled, and this calculation can't be relied on for which of its orbitals are filled.", "No hyperfine field is given, since at Np it usually comes mostly from the 5f electrons' orbital moment, which needs spin–orbit coupling.", "The remaining notes are on the crystal's structure and ground state.", "The magnetic order is undecided, since the lowest states are too close to rank with confidence.", "An order of the f orbitals strains the crystal by up to 2.1% and shifts atoms by up to 0.04 Å, which is averaged out in the structure that is given.", "The electrons with a U may settle in several states, and this is the lowest that a search found in this cell. An order of f orbitals can distort a crystal far more here than it really does.", "The crystal comes out as a metal with its U, which suits insulators: a U favours moments, and an order of charges or orbitals that would open a gap can be missed."]}, "run_times": {"this_property": ["r²SCAN single point (9 atoms, 72 k-points, spin-polarised): 67 s on 4 vCPUs (Intel Xeon).", "r²SCAN single point (9 atoms, 672 k-points, spin-polarised): 1.9 min on 16 vCPUs (Intel Xeon).", "r²SCAN single point with electric field gradients, 2 runs (9 atoms, spin-polarised, 800 eV cutoff): 8.5 min (1,350 k-points) and 16 min (2,880 k-points) on 16 vCPUs (Intel Xeon).", "Together these used 7.0 vCPU-hours."]}}